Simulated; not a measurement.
{"material": "Pd₅B₂ on GaN(10-10)", "family": "contacts to nitride semiconductors", "design": {"semiconductor": "GaN", "face": "(10-10)", "contact": "Pd5B2"}, "name": "Pd₅B₂ on GaN(10-10)", "semiconductor": "GaN", "semiconductor_face": "(10-10)", "contact": "Pd5B2", "contact_structure": "relaxed from COD 1525620", "contact_space_group": "C2/c", "spin": "none, so any magnetic order is left out", "terminating_element": null, "segregated_element": null, "method": "Periodic cells of alternating semiconductor and contact, each with two interfaces and its own orientation of the contact, which takes the strain. The learned potential PET-MAD chose each cell's endings and arrangement. Our DFT code then relaxed all but the semiconductor's middle in r²SCAN (PAW, 480 eV). A barrier joins r²SCAN's Fermi level to the bulk's HSE06 band edges through the electrostatic potential in that middle, with spin–orbit coupling in the valence edge. It and the interface energy are means of the cell's two interfaces. The interface energy is against the bulk semiconductor and the strained contact, whose strain energy is the learned potential's, at the chemical potentials given, which are in the middle of any range that is left free, and against the pure element for any added atoms. That with no reservoir has each cell at the potentials that favour it least, of those that the two crystals allow. A relaxation has settled once its forces are under 0.12 eV/Å and the next step promises under 0.03 eV, or once they are under 0.35 eV/Å and two steps have gained under 0.03 eV.", "check_against_measurements": {"summary": "This method failed its comparison with measurements on such contacts. Against published electron barriers of 13 contacts on GaN and AlN, it was 1.16 eV off (root mean square), though studies of n-type and p-type layers differ by more than that among themselves. Within one study, the difference between two contacts was 1.00 eV off, which is worse than the 0.42 eV of predicting none. AlGaN₂, BN, most compounds and interface energies are unchecked. That comparison came before the search was made to favour stoichiometric faces, and a rerun of most of its cases was still worse than predicting none. The calculated gaps of GaN and AlN are 3.15 and 5.61 eV, against a measured 3.43 (Liu et al., MRS Proceedings) and 6.02 (Physical Review B 82, 075208, 2010). So these values are this method's, and aren't known to be a real contact's.", "properties": {}}, "notes": ["every interface is clean and at 0 K; the search lets the outer 3 to 4 Å of each crystal mix, which for a reactive metal can take up most or all of the contact, as that may be only 11 Å thick", "the search is short and can miss the lowest arrangement, and the barriers have no image lowering or band bending", "the k-mesh is shifted to leave out the zone's centre, so states at a band's very edge aren't sampled; a negative barrier means that the Fermi level lies in the band, and its size is rough", "VASP supplied the band edges' small steps from the k-mesh to the true extrema, and the spin–orbit shift", "in choosing the cells, any more or less N than a stoichiometric face has was priced at whichever end of the semiconductor's range of chemical potentials favours it least"], "caution": "Some of these results are doubtful; see the notes after them.", "electron_barrier_eV": 0.91, "hole_barrier_eV": 2.25, "hse06_band_gap_eV": 3.15, "interface_energy_J_per_m2": 1.37, "interface_energy_with_no_reservoir_J_per_m2": 1.47, "values_are": "means over the cells", "cells_without_a_result": 0, "barrier_standard_error_eV": 0.19, "barrier_standard_error_is": "from the 0.27 eV by which such a contact's cells usually scatter", "chemical_potentials_against_the_elements_eV": {"Ga": -0.65, "N": -0.65, "Pd": -0.19, "B": -0.47}, "cells": [{"contact_face": "(001)", "contact_strains_percent": [4.5, -0.8], "area_angstrom2": 66.2, "formula": "B25Ga64N64Pd60", "electron_barrier_eV": 1.0, "hole_barrier_eV": 2.15, "interface_energy_J_per_m2": 1.47, "rough_electron_barriers_at_the_semiconductors_upper_and_lower_faces_from_the_field_in_its_middle_eV": [1.08, 0.92], "k_mesh": [6, 2, 1], "largest_force_eV_per_angstrom": 0.092, "relaxation_settled": true, "thickest_mixed_layer_angstrom": 0.0, "contact_atoms": 85, "contact_atoms_over_3.6_angstrom_from_the_semiconductors": 60, "structure_from_the_learned_potential": {"lattice_angstrom": [[0.0, 5.194, 0.0], [-12.754, 0.0, 0.0], [0.718, 0.795, 38.588]], "species": ["Pd", "Pd", "Pd", "Pd", "B", "B", "B", "Pd", "B", "Pd", "Pd", "Pd", "Pd", "Pd", "Pd", "Pd", "Pd", "Pd", "B", "B", "B", "Ga", "Ga", "Ga", "N", "N", "Ga", "N", "N", "N", "N", "N", "N", "Ga", "Ga", "Ga", "Ga", "Ga", "Ga", "Ga", "Ga", "N", "N", "N", "N", "N", "N", "N", "N", "Ga", "Ga", "Ga", "Ga", "Ga", "N", "Ga", "N", "Ga", "N", "Ga", "N", "Ga", "N", "Ga", "N", "Ga", "N", "Ga", "N", "Ga", "N", "Ga", "N", "Ga", "N", "Ga", "N", "Ga", "N", "Ga", "N", "Ga", "N", "Ga", "N", "Ga", "N", "Ga", "N", "Ga", "N", "Ga", "N", "Ga", "N", "Ga", "N", "Ga", "N", "Ga", "N", "Ga", "N", "Ga", "N", "Ga", "N", "Ga", "N", "Ga", "N", "Ga", "N", "Ga", "N", "Ga", "N", "Ga", "Ga", "Ga", "N", "Ga", "N", "N", "N", "N", "N", "N", "Ga", "Ga", "Ga", "N", "Ga", "Ga", "Ga", "Ga", "N", "N", "N", "N", "Ga", "N", "N", "Ga", "Ga", "N", "N", "Ga", "Ga", "B", "B", "Pd", "Pd", "Pd", "Pd", "Pd", "Pd", "Pd", "Pd", "Pd", "Pd", "B", "B", "B", "B", "Pd", "Pd", "Pd", "Pd", "Pd", "Pd", "Pd", "Pd", "Pd", "Pd", "B", "B", "B", "B", "Pd", "Pd", "Pd", "Pd", "Pd", "Pd", "Pd", "Pd", "Pd", "Pd", "B", "B", "B", "B", "Pd", "Pd", "Pd", "Pd", "Pd", "Pd", "Pd", "Pd", "Pd", "Pd", "B", "B", "B", "B", "Pd", "Pd", "Pd", "Pd", "Pd", "Pd"], "cartesian_positions_angstrom": [[-12.197, 3.048, -15.044], [-5.796, 0.124, -14.936], [-10.628, 0.411, -14.621], [-4.27, 2.715, -14.467], [-7.75, 4.33, -14.416], [-1.541, 1.86, -14.417], [-4.122, 4.706, -13.609], [-1.824, 3.73, -13.462], [-10.966, 2.862, -13.379], [-6.522, 3.567, -12.868], [-9.22, 3.943, -12.8], [-7.634, 1.036, -12.688], [-2.474, 1.071, -12.545], [0.015, 1.868, -12.584], [-12.077, 4.529, -12.526], [-5.068, 0.899, -12.337], [-10.125, 1.377, -12.104], [-3.989, 3.492, -11.894], [-1.682, 2.798, -11.482], [-7.968, 2.743, -11.492], [-11.24, 2.979, -11.398], [-7.96, 0.061, -10.326], [-1.612, 0.109, -10.291], [-11.203, 0.085, -10.172], [-1.592, 3.272, -10.136], [-7.973, 3.214, -10.139], [-4.77, 5.215, -10.032], [-11.162, 3.273, -10.005], [-4.77, 3.302, -9.91], [-9.552, 0.617, -9.252], [-6.43, 0.64, -9.227], [-0.039, 0.651, -9.221], [-3.145, 0.664, -9.18], [-6.35, 2.578, -9.19], [-0.041, 2.584, -9.148], [-9.543, 2.557, -9.153], [-3.203, 2.596, -9.128], [-9.56, 5.179, -7.375], [-6.396, 5.18, -7.368], [-0.013, 5.194, -7.361], [-3.172, 5.192, -7.34], [-9.559, 3.225, -7.36], [-0.008, 3.238, -7.35], [-6.396, 3.225, -7.354], [-3.163, 3.241, -7.312], [-11.158, 0.634, -6.466], [-4.792, 0.639, -6.46], [-7.982, 0.631, -6.448], [-1.585, 0.642, -6.428], [-4.787, 2.599, -6.432], [-11.158, 2.591, -6.432], [-7.968, 2.586, -6.42], [-1.589, 2.593, -6.4], [-4.784, 0.003, -4.602], [-4.784, 3.239, -4.603], [-1.593, 0.002, -4.585], [-1.59, 3.242, -4.586], [-11.159, 0.003, -4.601], [-11.16, 3.238, -4.61], [-7.971, 0.0, -4.595], [-7.974, 3.238, -4.6], [-6.377, 2.599, -3.682], [-6.377, 0.642, -3.682], [-3.188, 2.599, -3.682], [-3.188, 0.642, -3.682], [0.0, 2.599, -3.682], [0.0, 0.642, -3.682], [-9.565, 2.599, -3.682], [-9.565, 0.642, -3.682], [-3.188, 0.002, -1.841], [-3.188, 3.239, -1.841], [0.0, 0.002, -1.841], [0.0, 3.239, -1.841], [-9.565, 0.002, -1.841], [-9.565, 3.239, -1.841], [-6.377, 0.002, -1.841], [-6.377, 3.239, -1.841], [-4.783, 2.599, -0.92], [-4.783, 0.642, -0.92], [-1.594, 2.599, -0.92], [-1.594, 0.642, -0.92], [-11.16, 2.599, -0.92], [-11.16, 0.642, -0.92], [-7.971, 2.599, -0.92], [-7.971, 0.642, -0.92], [-1.594, 0.002, 0.92], [-1.594, 3.239, 0.92], [-11.16, 0.002, 0.92], [-11.16, 3.239, 0.92], [-7.971, 0.002, 0.92], [-7.971, 3.239, 0.92], [-4.783, 0.002, 0.92], [-4.783, 3.239, 0.92], [-3.188, 2.599, 1.841], [-3.188, 0.642, 1.841], [0.0, 2.599, 1.841], [0.0, 0.642, 1.841], [-9.565, 2.599, 1.841], [-9.565, 0.642, 1.841], [-6.377, 2.599, 1.841], [-6.377, 0.642, 1.841], [0.0, 0.002, 3.682], [0.0, 3.239, 3.682], [-9.565, 0.002, 3.682], [-9.565, 3.239, 3.682], [-6.377, 0.002, 3.682], [-6.377, 3.239, 3.682], [-3.188, 0.002, 3.682], [-3.188, 3.239, 3.682], [-1.593, 2.598, 4.585], [-1.593, 0.643, 4.593], [-11.155, 2.598, 4.581], [-11.16, 0.646, 4.584], [-7.966, 2.603, 4.615], [-7.97, 0.641, 4.62], [-4.79, 2.601, 4.597], [-4.788, 0.644, 4.599], [-11.146, 5.189, 6.398], [-1.601, 5.188, 6.413], [-4.816, 5.204, 6.434], [-11.151, 3.239, 6.423], [-7.95, 5.208, 6.467], [-4.8, 3.247, 6.445], [-1.586, 3.233, 6.437], [-7.957, 3.245, 6.475], [-3.196, 0.644, 7.307], [-12.742, 0.633, 7.317], [-9.588, 0.651, 7.34], [-3.2, 2.59, 7.308], [-12.732, 2.584, 7.317], [-9.567, 2.602, 7.354], [-6.369, 0.645, 7.424], [-6.364, 2.603, 7.416], [-12.723, 5.153, 9.103], [-3.294, 5.202, 9.123], [-9.545, 5.202, 9.16], [-3.196, 3.256, 9.156], [-12.706, 3.222, 9.177], [-9.597, 3.267, 9.199], [-6.335, 3.284, 9.298], [-6.349, 5.237, 9.347], [-1.601, 0.627, 9.926], [-8.008, 0.731, 10.002], [-1.571, 2.624, 10.019], [-7.984, 2.653, 10.116], [-4.731, 0.686, 10.16], [-11.204, 0.652, 10.145], [-4.745, 2.579, 10.189], [-11.148, 2.674, 10.24], [-1.628, 0.21, 11.293], [-11.238, 0.163, 11.498], [-2.855, 3.758, 11.828], [-8.945, 0.843, 11.936], [-0.899, 1.814, 12.384], [-7.554, 3.509, 12.462], [-3.69, 1.166, 12.465], [-10.337, 3.615, 12.467], [-0.177, 4.393, 12.55], [-6.381, 0.956, 13.004], [-4.957, 3.614, 13.491], [-11.212, 1.167, 13.449], [-2.425, 2.64, 13.591], [-8.292, 5.177, 13.65], [-4.838, 0.359, 14.268], [-11.486, 3.119, 14.298], [-2.353, 4.658, 14.384], [-8.69, 1.946, 14.452], [-0.771, 2.163, 15.015], [-7.098, 4.373, 15.128], [-9.806, 4.454, 15.137], [-3.47, 1.836, 15.236], [-6.101, 1.777, 15.648], [-12.459, 4.693, 15.486], [-10.915, 2.06, 16.134], [-4.534, 4.54, 16.183], [-8.194, 2.924, 16.271], [-1.729, 0.493, 16.174], [-10.954, 5.245, 16.928], [-4.733, 2.562, 17.04], [-8.395, 0.954, 17.085], [-1.978, 3.708, 17.041], [-0.408, 1.24, 17.636], [-6.771, 3.564, 17.732], [-9.475, 3.747, 17.876], [-3.085, 1.202, 17.889], [-5.743, 0.969, 18.308], [-12.142, 3.849, 18.206], [-10.595, 1.075, 18.796], [-4.161, 3.586, 18.858], [-7.741, 5.168, 18.894], [-1.55, 2.671, 18.874], [-10.774, 3.082, 19.611], [-4.202, 0.39, 19.668], [-8.021, 1.946, 19.74], [-1.662, 4.659, 19.706], [-0.084, 2.051, 20.299], [-6.44, 4.365, 20.388], [-9.127, 4.47, 20.523], [-2.747, 1.85, 20.615], [-5.423, 1.762, 20.942], [-11.797, 4.665, 20.913], [-10.238, 2.069, 21.418], [-3.863, 4.54, 21.514], [-7.604, 2.972, 21.582], [-1.048, 0.477, 21.534], [-10.255, 5.24, 22.278], [-4.063, 2.512, 22.327], [-7.658, 0.992, 22.44], [-1.305, 3.69, 22.354], [-12.492, 1.249, 23.069], [-6.14, 3.5, 23.048], [-8.816, 3.79, 23.229], [-2.389, 1.174, 23.284]]}, "structure_relaxed_in_r2scan": {"lattice_angstrom": [[0.0, 5.194, 0.0], [-12.754, 0.0, 0.0], [0.743, 0.706, 38.565]], "species": ["Pd", "Pd", "Pd", "Pd", "B", "B", "B", "Pd", "B", "Pd", "Pd", "Pd", "Pd", "Pd", "Pd", "Pd", "Pd", "Pd", "B", "B", "B", "Ga", "Ga", "Ga", "N", "N", "Ga", "N", "N", "N", "N", "N", "N", "Ga", "Ga", "Ga", "Ga", "Ga", "Ga", "Ga", "Ga", "N", "N", "N", "N", "N", "N", "N", "N", "Ga", "Ga", "Ga", "Ga", "Ga", "N", "Ga", "N", "Ga", "N", "Ga", "N", "Ga", "N", "Ga", "N", "Ga", "N", "Ga", "N", "Ga", "N", "Ga", "N", "Ga", "N", "Ga", "N", "Ga", "N", "Ga", "N", "Ga", "N", "Ga", "N", "Ga", "N", "Ga", "N", "Ga", "N", "Ga", "N", "Ga", "N", "Ga", "N", "Ga", "N", "Ga", "N", "Ga", "N", "Ga", "N", "Ga", "N", "Ga", "N", "Ga", "N", "Ga", "N", "Ga", "N", "Ga", "N", "Ga", "Ga", "Ga", "N", "Ga", "N", "N", "N", "N", "N", "N", "Ga", "Ga", "Ga", "N", "Ga", "Ga", "Ga", "Ga", "N", "N", "N", "N", "Ga", "N", "N", "Ga", "Ga", "N", "N", "Ga", "Ga", "B", "B", "Pd", "Pd", "Pd", "Pd", "Pd", "Pd", "Pd", "Pd", "Pd", "Pd", "B", "B", "B", "B", "Pd", "Pd", "Pd", "Pd", "Pd", "Pd", "Pd", "Pd", "Pd", "Pd", "B", "B", "B", "B", "Pd", "Pd", "Pd", "Pd", "Pd", "Pd", "Pd", "Pd", "Pd", "Pd", "B", "B", "B", "B", "Pd", "Pd", "Pd", "Pd", "Pd", "Pd", "Pd", "Pd", "Pd", "Pd", "B", "B", "B", "B", "Pd", "Pd", "Pd", "Pd", "Pd", "Pd"], "cartesian_positions_angstrom": [[-12.238, 3.094, -15.054], [-5.81, 0.239, -14.9], [-10.58, 0.576, -14.541], [-4.234, 2.791, -14.476], [-7.758, 4.454, -14.41], [-1.511, 1.925, -14.444], [-4.112, 4.756, -13.597], [-1.778, 3.742, -13.415], [-10.856, 2.662, -13.555], [-6.54, 3.577, -12.897], [-9.231, 3.934, -12.821], [-7.599, 1.03, -12.695], [-2.418, 1.098, -12.559], [0.101, 1.825, -12.578], [-11.967, 4.461, -12.574], [-5.019, 0.952, -12.332], [-10.044, 1.401, -11.997], [-4.007, 3.525, -11.896], [-1.681, 2.778, -11.486], [-7.993, 2.77, -11.512], [-11.243, 2.979, -11.372], [-7.97, 0.072, -10.34], [-1.634, 0.117, -10.32], [-11.226, 0.079, -10.189], [-1.593, 3.272, -10.138], [-7.966, 3.224, -10.144], [-4.777, 5.233, -10.044], [-11.176, 3.27, -9.976], [-4.766, 3.319, -9.893], [-9.565, 0.626, -9.241], [-6.438, 0.651, -9.222], [-0.054, 0.648, -9.216], [-3.152, 0.669, -9.162], [-6.351, 2.59, -9.193], [-0.049, 2.581, -9.144], [-9.54, 2.567, -9.153], [-3.201, 2.6, -9.129], [-9.566, 5.185, -7.38], [-6.4, 5.186, -7.376], [-0.022, 5.194, -7.369], [-3.176, 5.195, -7.342], [-9.56, 3.232, -7.352], [-0.015, 3.239, -7.342], [-6.4, 3.233, -7.348], [-3.164, 3.245, -7.303], [-11.165, 0.635, -6.463], [-4.797, 0.641, -6.456], [-7.986, 0.636, -6.444], [-1.588, 0.643, -6.42], [-4.791, 2.6, -6.436], [-11.163, 2.591, -6.437], [-7.97, 2.588, -6.421], [-1.594, 2.592, -6.398], [-4.785, 0.003, -4.606], [-4.784, 3.24, -4.6], [-1.593, -0.001, -4.586], [-1.59, 3.242, -4.579], [-11.16, 0.003, -4.606], [-11.16, 3.238, -4.608], [-7.972, -0.001, -4.598], [-7.974, 3.238, -4.594], [-6.377, 2.599, -3.682], [-6.377, 0.642, -3.682], [-3.188, 2.599, -3.682], [-3.188, 0.642, -3.682], [0.0, 2.599, -3.682], [0.0, 0.642, -3.682], [-9.565, 2.599, -3.682], [-9.565, 0.642, -3.682], [-3.188, 0.002, -1.841], [-3.188, 3.239, -1.841], [0.0, 0.002, -1.841], [0.0, 3.239, -1.841], [-9.565, 0.002, -1.841], [-9.565, 3.239, -1.841], [-6.377, 0.002, -1.841], [-6.377, 3.239, -1.841], [-4.783, 2.599, -0.92], [-4.783, 0.642, -0.92], [-1.594, 2.599, -0.92], [-1.594, 0.642, -0.92], [-11.16, 2.599, -0.92], [-11.16, 0.642, -0.92], [-7.971, 2.599, -0.92], [-7.971, 0.642, -0.92], [-1.594, 0.002, 0.92], [-1.594, 3.239, 0.92], [-11.16, 0.002, 0.92], [-11.16, 3.239, 0.92], [-7.971, 0.002, 0.92], [-7.971, 3.239, 0.92], [-4.783, 0.002, 0.92], [-4.783, 3.239, 0.92], [-3.188, 2.599, 1.841], [-3.188, 0.642, 1.841], [0.0, 2.599, 1.841], [0.0, 0.642, 1.841], [-9.565, 2.599, 1.841], [-9.565, 0.642, 1.841], [-6.377, 2.599, 1.841], [-6.377, 0.642, 1.841], [0.0, 0.002, 3.682], [0.0, 3.239, 3.682], [-9.565, 0.002, 3.682], [-9.565, 3.239, 3.682], [-6.377, 0.002, 3.682], [-6.377, 3.239, 3.682], [-3.188, 0.002, 3.682], [-3.188, 3.239, 3.682], [-1.592, 2.594, 4.588], [-1.591, 0.64, 4.589], [-11.155, 2.594, 4.585], [-11.16, 0.642, 4.581], [-7.965, 2.601, 4.62], [-7.969, 0.64, 4.617], [-4.79, 2.598, 4.602], [-4.786, 0.642, 4.595], [-11.14, 5.18, 6.399], [-1.593, 5.18, 6.413], [-4.809, 5.198, 6.434], [-11.143, 3.231, 6.422], [-7.948, 5.202, 6.471], [-4.793, 3.241, 6.445], [-1.578, 3.226, 6.435], [-7.951, 3.24, 6.476], [-3.187, 0.639, 7.298], [-12.734, 0.625, 7.313], [-9.585, 0.642, 7.339], [-3.192, 2.583, 7.317], [-12.724, 2.575, 7.327], [-9.559, 2.593, 7.367], [-6.362, 0.641, 7.411], [-6.361, 2.597, 7.427], [-12.714, 5.139, 9.101], [-3.273, 5.19, 9.117], [-9.539, 5.186, 9.166], [-3.171, 3.244, 9.153], [-12.696, 3.205, 9.176], [-9.579, 3.254, 9.199], [-6.32, 3.277, 9.297], [-6.344, 5.232, 9.338], [-1.587, 0.604, 9.925], [-8.001, 0.733, 9.98], [-1.552, 2.62, 10.072], [-7.966, 2.653, 10.165], [-4.719, 0.682, 10.128], [-11.202, 0.638, 10.146], [-4.727, 2.576, 10.201], [-11.133, 2.669, 10.264], [-1.59, 0.185, 11.286], [-11.236, 0.141, 11.504], [-2.899, 3.799, 11.834], [-8.946, 0.84, 11.929], [-0.973, 1.779, 12.419], [-7.601, 3.536, 12.492], [-3.771, 1.2, 12.477], [-10.368, 3.616, 12.476], [-0.2, 4.359, 12.559], [-6.43, 1.014, 13.036], [-4.99, 3.647, 13.499], [-11.243, 1.145, 13.43], [-2.487, 2.671, 13.595], [-8.36, 5.211, 13.676], [-4.898, 0.383, 14.298], [-11.539, 3.089, 14.286], [-2.355, 4.683, 14.376], [-8.754, 1.98, 14.458], [-0.785, 2.133, 15.014], [-7.112, 4.443, 15.123], [-9.832, 4.473, 15.156], [-3.493, 1.848, 15.249], [-6.134, 1.843, 15.646], [-12.494, 4.65, 15.499], [-10.947, 2.05, 16.136], [-4.535, 4.573, 16.188], [-8.186, 2.966, 16.247], [-1.787, 0.484, 16.194], [-11.006, 5.246, 16.937], [-4.734, 2.584, 17.043], [-8.408, 1.002, 17.089], [-1.999, 3.683, 17.025], [-0.422, 1.222, 17.625], [-6.777, 3.638, 17.714], [-9.489, 3.764, 17.861], [-3.096, 1.193, 17.915], [-5.764, 1.029, 18.29], [-12.158, 3.823, 18.205], [-10.594, 1.07, 18.796], [-4.16, 3.596, 18.853], [-7.758, 5.208, 18.891], [-1.549, 2.662, 18.866], [-10.744, 3.078, 19.597], [-4.256, 0.391, 19.675], [-8.036, 1.994, 19.721], [-1.653, 4.646, 19.693], [-0.076, 1.992, 20.279], [-6.43, 4.394, 20.36], [-9.122, 4.514, 20.504], [-2.738, 1.852, 20.626], [-5.411, 1.782, 20.923], [-11.791, 4.608, 20.888], [-10.218, 2.088, 21.424], [-3.841, 4.549, 21.505], [-7.597, 3.016, 21.552], [-1.082, 0.467, 21.526], [-10.323, 5.298, 22.287], [-4.067, 2.511, 22.332], [-7.635, 1.046, 22.41], [-1.288, 3.669, 22.327], [-12.443, 1.187, 23.027], [-6.122, 3.558, 22.99], [-8.826, 3.882, 23.164], [-2.345, 1.141, 23.296]]}}, {"contact_face": "(100)", "contact_strains_percent": [-3.7, -5.3], "area_angstrom2": 49.7, "formula": "B19Ga51N51Pd43", "electron_barrier_eV": 0.81, "hole_barrier_eV": 2.34, "interface_energy_J_per_m2": 1.27, "rough_electron_barriers_at_the_semiconductors_upper_and_lower_faces_from_the_field_in_its_middle_eV": [1.0, 0.63], "k_mesh": [6, 4, 1], "largest_force_eV_per_angstrom": 0.094, "relaxation_settled": true, "thickest_mixed_layer_angstrom": 1.6, "contact_atoms": 62, "contact_atoms_over_3.6_angstrom_from_the_semiconductors": 39, "structure_from_the_learned_potential": {"lattice_angstrom": [[0.0, 5.194, 0.0], [-9.565, 0.0, 0.0], [-1.728, -1.93, 39.312]], "species": ["B", "Pd", "B", "Pd", "Pd", "B", "Pd", "B", "Pd", "Pd", "Pd", "Pd", "Pd", "Pd", "Ga", "Pd", "B", "B", "Ga", "Ga", "N", "N", "N", "B", "N", "N", "Ga", "N", "Ga", "Ga", "Ga", "N", "N", "Ga", "Ga", "N", "N", "Ga", "N", "Ga", "N", "Ga", "N", "N", "N", "Ga", "Ga", "Ga", "Ga", "N", "Ga", "N", "Ga", "N", "Ga", "N", "Ga", "N", "Ga", "N", "Ga", "N", "Ga", "N", "Ga", "N", "Ga", "N", "Ga", "N", "Ga", "N", "Ga", "N", "Ga", "N", "Ga", "N", "Ga", "N", "Ga", "N", "Ga", "N", "Ga", "N", "Ga", "N", "Ga", "N", "Ga", "N", "Ga", "N", "Ga", "N", "Ga", "Ga", "Ga", "N", "N", "N", "N", "N", "N", "Ga", "Ga", "Ga", "Ga", "Ga", "Ga", "N", "N", "N", "N", "N", "N", "Ga", "Ga", "Ga", "B", "B", "Pd", "Pd", "Pd", "Pd", "Pd", "B", "B", "Pd", "Pd", "Pd", "Pd", "Pd", "Pd", "Pd", "B", "B", "B", "B", "Pd", "Pd", "Pd", "Pd", "Pd", "Pd", "Pd", "Pd", "Pd", "Pd", "Pd", "Pd", "B", "B", "B", "B", "Pd", "Pd", "Pd", "Pd", "Pd", "Pd", "Pd", "Pd"], "cartesian_positions_angstrom": [[-2.647, 0.637, -16.306], [-3.667, 2.489, -16.145], [-0.75, 3.193, -16.074], [-9.39, 5.066, -16.074], [-8.353, 2.428, -15.995], [-5.622, 3.218, -15.947], [-4.565, 5.063, -15.676], [-7.499, 0.468, -15.396], [-2.115, 4.384, -14.784], [-1.535, 1.74, -14.689], [-6.098, 1.718, -14.504], [-6.591, 4.288, -13.821], [-8.658, 0.955, -13.577], [-9.474, 3.596, -13.517], [-3.603, 0.454, -13.088], [-3.988, 3.122, -13.306], [-0.97, 0.176, -12.98], [-6.273, 0.661, -12.327], [-1.763, 2.682, -12.106], [-7.779, 2.891, -11.962], [-1.819, 0.653, -11.948], [-7.518, 0.947, -11.72], [-4.951, 0.972, -11.69], [-4.708, 2.46, -11.507], [-4.804, 3.158, -10.229], [-1.62, 3.227, -10.196], [-1.608, 5.174, -10.145], [-7.941, 3.328, -10.085], [-7.949, 0.068, -10.057], [-4.797, 5.149, -10.025], [-0.011, 2.623, -9.257], [-0.022, 0.666, -9.24], [-3.189, 0.598, -9.187], [-3.146, 2.549, -9.201], [-6.401, 2.567, -9.155], [-6.353, 0.62, -9.097], [-0.007, 3.239, -7.404], [-0.005, 5.199, -7.37], [-3.197, 3.219, -7.39], [-3.184, 5.177, -7.33], [-6.365, 3.228, -7.346], [-6.376, 5.179, -7.28], [-1.592, 0.638, -6.447], [-7.989, 0.64, -6.434], [-4.768, 0.628, -6.416], [-1.587, 2.594, -6.446], [-7.985, 2.596, -6.441], [-4.776, 2.579, -6.423], [-4.778, -0.005, -4.574], [-4.78, 3.236, -4.603], [-1.592, 0.002, -4.593], [-1.595, 3.238, -4.617], [-7.977, 0.0, -4.586], [-7.974, 3.237, -4.612], [-6.377, 2.599, -3.682], [-6.377, 0.642, -3.682], [-3.188, 2.599, -3.682], [-3.188, 0.642, -3.682], [0.0, 2.599, -3.682], [0.0, 0.642, -3.682], [-3.188, 0.002, -1.841], [-3.188, 3.239, -1.841], [0.0, 0.002, -1.841], [0.0, 3.239, -1.841], [-6.377, 0.002, -1.841], [-6.377, 3.239, -1.841], [-4.783, 2.599, -0.92], [-4.783, 0.642, -0.92], [-1.594, 2.599, -0.92], [-1.594, 0.642, -0.92], [-7.971, 2.599, -0.92], [-7.971, 0.642, -0.92], [-1.594, 0.002, 0.92], [-1.594, 3.239, 0.92], [-7.971, 0.002, 0.92], [-7.971, 3.239, 0.92], [-4.783, 0.002, 0.92], [-4.783, 3.239, 0.92], [-3.188, 2.599, 1.841], [-3.188, 0.642, 1.841], [0.0, 2.599, 1.841], [0.0, 0.642, 1.841], [-6.377, 2.599, 1.841], [-6.377, 0.642, 1.841], [0.0, 0.002, 3.682], [0.0, 3.239, 3.682], [-6.377, 0.002, 3.682], [-6.377, 3.239, 3.682], [-3.188, 0.002, 3.682], [-3.188, 3.239, 3.682], [-1.594, 2.601, 4.599], [-1.596, 0.643, 4.603], [-7.97, 2.6, 4.587], [-7.97, 0.645, 4.598], [-4.782, 2.601, 4.594], [-4.783, 0.644, 4.6], [-4.773, 5.193, 6.42], [-7.977, 5.193, 6.418], [-1.597, 5.197, 6.428], [-7.967, 3.241, 6.433], [-4.782, 3.239, 6.45], [-1.594, 3.238, 6.458], [-9.561, 0.642, 7.344], [-6.374, 0.649, 7.339], [-3.196, 0.638, 7.364], [-6.384, 2.604, 7.349], [-9.549, 2.595, 7.352], [-3.192, 2.593, 7.363], [-6.362, 5.182, 9.123], [-0.055, 5.182, 9.164], [-3.145, 5.185, 9.193], [-6.394, 3.251, 9.194], [-9.532, 3.248, 9.2], [-3.193, 3.241, 9.232], [-1.592, 0.665, 10.05], [-7.998, 0.671, 10.048], [-4.769, 0.675, 10.106], [-1.574, 2.588, 10.092], [-4.804, 2.699, 10.192], [-7.97, 2.716, 10.269], [-7.782, 0.294, 11.371], [-4.872, 0.308, 11.478], [-1.718, 0.192, 12.176], [-0.609, 2.781, 12.365], [-4.911, 3.697, 12.421], [-6.486, 1.405, 12.444], [-7.652, 3.888, 12.572], [0.038, 4.725, 12.911], [-2.391, 2.07, 13.0], [-4.071, 1.048, 13.425], [-8.681, 1.098, 13.969], [-2.876, 3.721, 14.13], [-0.288, 4.03, 14.948], [-5.458, 4.344, 15.062], [-1.651, 1.423, 15.002], [-6.263, 1.769, 15.133], [-1.983, 3.246, 16.102], [-6.608, 3.18, 16.57], [-5.063, 0.607, 16.477], [0.063, 0.632, 15.999], [-3.086, 4.983, 16.652], [-7.663, 4.999, 16.559], [-3.932, 2.376, 16.495], [-8.58, 2.392, 16.673], [-1.432, 1.818, 17.762], [-6.152, 1.608, 18.084], [-5.399, 4.206, 17.965], [-0.673, 4.422, 17.697], [-3.758, 1.024, 19.194], [-8.733, 1.056, 19.187], [-2.88, 3.636, 19.255], [-7.771, 3.655, 19.199], [-1.776, 0.274, 19.333], [-6.941, 0.283, 19.823], [-4.831, 2.782, 19.602], [-0.197, 2.896, 19.179], [-6.364, 1.968, 20.867], [-1.305, 1.768, 20.726], [-5.335, 4.497, 20.695], [-0.54, 4.328, 20.643], [-3.82, 2.382, 21.718], [-8.636, 2.546, 22.308], [-2.924, 5.01, 21.81], [-7.788, 5.052, 21.852]]}, "structure_relaxed_in_r2scan": {"lattice_angstrom": [[0.0, 5.194, 0.0], [-9.565, 0.0, 0.0], [-1.675, -1.864, 39.225]], "species": ["B", "Pd", "B", "Pd", "Pd", "B", "Pd", "B", "Pd", "Pd", "Pd", "Pd", "Pd", "Pd", "Ga", "Pd", "B", "B", "Ga", "Ga", "N", "N", "N", "B", "N", "N", "Ga", "N", "Ga", "Ga", "Ga", "N", "N", "Ga", "Ga", "N", "N", "Ga", "N", "Ga", "N", "Ga", "N", "N", "N", "Ga", "Ga", "Ga", "Ga", "N", "Ga", "N", "Ga", "N", "Ga", "N", "Ga", "N", "Ga", "N", "Ga", "N", "Ga", "N", "Ga", "N", "Ga", "N", "Ga", "N", "Ga", "N", "Ga", "N", "Ga", "N", "Ga", "N", "Ga", "N", "Ga", "N", "Ga", "N", "Ga", "N", "Ga", "N", "Ga", "N", "Ga", "N", "Ga", "N", "Ga", "N", "Ga", "Ga", "Ga", "N", "N", "N", "N", "N", "N", "Ga", "Ga", "Ga", "Ga", "Ga", "Ga", "N", "N", "N", "N", "N", "N", "Ga", "Ga", "Ga", "B", "B", "Pd", "Pd", "Pd", "Pd", "Pd", "B", "B", "Pd", "Pd", "Pd", "Pd", "Pd", "Pd", "Pd", "B", "B", "B", "B", "Pd", "Pd", "Pd", "Pd", "Pd", "Pd", "Pd", "Pd", "Pd", "Pd", "Pd", "Pd", "B", "B", "B", "B", "Pd", "Pd", "Pd", "Pd", "Pd", "Pd", "Pd", "Pd"], "cartesian_positions_angstrom": [[-2.696, 0.638, -16.305], [-3.695, 2.501, -16.093], [-0.783, 3.22, -16.098], [-9.338, 5.075, -16.068], [-8.393, 2.476, -15.932], [-5.639, 3.229, -15.895], [-4.61, 5.082, -15.687], [-7.378, 0.548, -15.637], [-2.141, 4.417, -14.76], [-1.536, 1.752, -14.682], [-6.116, 1.73, -14.423], [-6.64, 4.311, -13.886], [-8.665, 0.969, -13.583], [-9.516, 3.637, -13.494], [-3.614, 0.555, -13.131], [-4.042, 3.199, -13.306], [-0.983, 0.261, -12.982], [-6.267, 0.714, -12.386], [-1.8, 2.721, -12.105], [-7.755, 2.882, -12.023], [-1.795, 0.698, -11.902], [-7.506, 0.921, -11.724], [-4.952, 0.989, -11.674], [-4.71, 2.494, -11.516], [-4.794, 3.164, -10.197], [-1.62, 3.241, -10.171], [-1.607, 5.185, -10.136], [-7.931, 3.315, -10.102], [-7.932, 0.057, -10.07], [-4.792, 5.155, -10.045], [-0.0, 2.623, -9.284], [-0.004, 0.666, -9.232], [-3.189, 0.609, -9.172], [-3.152, 2.559, -9.203], [-6.393, 2.568, -9.172], [-6.348, 0.625, -9.087], [-0.001, 3.239, -7.403], [0.002, 5.199, -7.385], [-3.195, 3.223, -7.375], [-3.183, 5.181, -7.338], [-6.365, 3.227, -7.342], [-6.374, 5.179, -7.29], [-1.585, 0.638, -6.444], [-7.986, 0.64, -6.428], [-4.767, 0.63, -6.408], [-1.582, 2.595, -6.457], [-7.984, 2.596, -6.45], [-4.776, 2.58, -6.428], [-4.779, -0.005, -4.581], [-4.781, 3.235, -4.596], [-1.591, 0.002, -4.602], [-1.594, 3.237, -4.613], [-7.977, 0.0, -4.594], [-7.973, 3.238, -4.606], [-6.377, 2.599, -3.682], [-6.377, 0.642, -3.682], [-3.188, 2.599, -3.682], [-3.188, 0.642, -3.682], [0.0, 2.599, -3.682], [0.0, 0.642, -3.682], [-3.188, 0.002, -1.841], [-3.188, 3.239, -1.841], [0.0, 0.002, -1.841], [0.0, 3.239, -1.841], [-6.377, 0.002, -1.841], [-6.377, 3.239, -1.841], [-4.783, 2.599, -0.92], [-4.783, 0.642, -0.92], [-1.594, 2.599, -0.92], [-1.594, 0.642, -0.92], [-7.971, 2.599, -0.92], [-7.971, 0.642, -0.92], [-1.594, 0.002, 0.92], [-1.594, 3.239, 0.92], [-7.971, 0.002, 0.92], [-7.971, 3.239, 0.92], [-4.783, 0.002, 0.92], [-4.783, 3.239, 0.92], [-3.188, 2.599, 1.841], [-3.188, 0.642, 1.841], [0.0, 2.599, 1.841], [0.0, 0.642, 1.841], [-6.377, 2.599, 1.841], [-6.377, 0.642, 1.841], [0.0, 0.002, 3.682], [0.0, 3.239, 3.682], [-6.377, 0.002, 3.682], [-6.377, 3.239, 3.682], [-3.188, 0.002, 3.682], [-3.188, 3.239, 3.682], [-1.596, 2.6, 4.614], [-1.596, 0.642, 4.596], [-7.972, 2.598, 4.597], [-7.97, 0.644, 4.588], [-4.782, 2.599, 4.608], [-4.785, 0.643, 4.592], [-4.784, 5.193, 6.429], [-7.984, 5.194, 6.424], [-1.606, 5.197, 6.439], [-7.977, 3.242, 6.426], [-4.788, 3.239, 6.448], [-1.603, 3.237, 6.458], [-9.567, 0.645, 7.33], [-6.385, 0.654, 7.334], [-3.208, 0.639, 7.352], [-6.394, 2.609, 7.364], [-9.557, 2.597, 7.372], [-3.2, 2.593, 7.393], [-6.382, 5.191, 9.135], [-0.07, 5.189, 9.169], [-3.165, 5.184, 9.2], [-6.412, 3.264, 9.186], [-9.541, 3.258, 9.2], [-3.209, 3.243, 9.243], [-1.61, 0.686, 10.006], [-8.017, 0.69, 10.031], [-4.794, 0.674, 10.082], [-1.585, 2.597, 10.137], [-4.835, 2.704, 10.231], [-7.98, 2.746, 10.306], [-7.814, 0.378, 11.378], [-4.865, 0.33, 11.472], [-1.689, 0.246, 12.178], [-0.585, 2.836, 12.394], [-4.856, 3.738, 12.438], [-6.488, 1.53, 12.371], [-7.619, 3.978, 12.57], [0.053, 4.755, 12.93], [-2.397, 2.125, 12.983], [-4.085, 1.084, 13.345], [-8.649, 1.121, 13.966], [-2.819, 3.769, 14.141], [-0.251, 4.042, 14.969], [-5.458, 4.313, 15.026], [-1.656, 1.4, 14.952], [-6.231, 1.728, 15.073], [-1.94, 3.235, 16.103], [-6.608, 3.21, 16.444], [-4.981, 0.596, 16.384], [0.065, 0.657, 15.999], [-3.054, 4.986, 16.692], [-7.656, 5.015, 16.577], [-3.903, 2.404, 16.414], [-8.536, 2.396, 16.673], [-1.391, 1.788, 17.738], [-6.078, 1.686, 17.948], [-5.42, 4.267, 17.966], [-0.631, 4.398, 17.718], [-3.814, 0.975, 19.258], [-8.644, 1.003, 19.204], [-2.874, 3.58, 19.209], [-7.736, 3.593, 19.294], [-1.84, 0.252, 19.27], [-6.725, 0.232, 19.462], [-4.814, 2.804, 19.52], [-0.14, 2.868, 19.153], [-6.256, 1.788, 20.757], [-1.266, 1.766, 20.643], [-5.414, 4.374, 20.758], [-0.555, 4.343, 20.597], [-3.74, 2.41, 21.698], [-8.553, 2.487, 22.093], [-2.93, 5.043, 21.75], [-7.836, 5.038, 21.93]]}}], "notes_on_the_results": {"notes": ["in 1 of its 2 cells the two crystals have mixed, so the interface isn't abrupt: the barrier there is that of the mixed layer found, and not of the contact's own crystal and face, and the interface energy includes the heat of that reaction, as far as this thin cell and short search let it go", "the search could add or remove atoms at the chemical potentials given, as if from a reservoir, and the interface energy includes what that gained; had the two crystals been their only source, with pure elements left over, the same cells would give 1.47 J/m², or less if those elements reacted in turn"]}, "run_times": ["structure search with the learned potential PET-MAD, 2 runs (164 to 213 atoms): 891 to 1,127 s each on 16 vCPUs (AMD EPYC).", "r²SCAN relaxation in our DFT code, 2 runs (164 to 213 atoms): 632 to 1,004 s each on 16 vCPUs (Intel Xeon).", "r²SCAN single point in our DFT code (213 atoms): 2,133 s on 16 vCPUs (Intel Xeon).", "r²SCAN single point in our DFT code (164 atoms): 343 s on 16 vCPUs (AMD EPYC)."]}